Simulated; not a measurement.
{"formula": "Zn2AlCr3S8", "space_group": "R-3m", "property": "band gap", "method": {"name": "HSE06, without phonons or spin–orbit coupling", "program": "dft", "known_error": "In our tests on 44 magnetic insulators of 3d metals, HSE06 missed the measured gap, mostly an edge of absorption, by 0.7 eV on average, and was usually too wide."}, "notes": ["Whether the gap is direct is judged in the zone of the magnetic cell, which is twice as large as the crystal's primitive cell and folds its bands.", "HSE06 can open a false gap in a magnetic chalcogenide, pnictide or intermetallic compound of V, Cr, Fe, Co or Ni that is really a metal, or make a real gap far too wide: in one of our tests three times the measured one.", "Excitations within a partly filled d shell can absorb light far below this gap.", "The remaining notes are on the crystal's structure and ground state.", "r²SCAN can choose the wrong magnetic order, or give one to a crystal that really has none."], "values": {"band_gap_eV": 2.54, "gap_type": "direct", "least_direct_gap_eV": 2.54}, "structure": {"cell": {"a": 7.076, "c": 17.315}, "sites": [["Zn", "6c", 0, 0, 0.3756], ["Al", "3a", 0, 0, 0], ["Cr", "9d", 0.5, 0, 0.5], ["S", "6c", 0, 0, 0.2407], ["S", "18h", 0.1538, 0.8462, 0.0863]], "relaxed_in": "r²SCAN", "starting_structure": "a guess, made by putting other elements into another crystal's structure, and relaxing or resizing it with learned potentials"}, "ground_state": {"method": "r²SCAN", "program": "dft", "energy_above_hull_meV_per_atom": 0, "band_gap_eV": 1.8, "magnetic_order": "antiferromagnetic"}, "run_times": {"this_property": ["HSE06 single point with band energies (28 atoms, 16 k-points, bands at 3 k-points, spin-polarised): 56 s on 16 vCPUs (AMD EPYC)."]}}